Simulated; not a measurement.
{"film": "Mo", "face": "Mo(110)", "precursor": "MoO2(acac)2", "co_reactants": ["H2O2"], "abbreviations": {"Hacac": "acetylacetone (enol), C5H8O2", "acac": "acetylacetonate, C5H7O2"}, "about": "A calculated cycle of thermal atomic layer deposition (ALD), in growth on one face of the film itself, so it says nothing of nucleation on another material. Its values are calculated, and use a measurement only where they say so. The precursor and the process may never have been tried, and volatility wasn't calculated. * marks an adsorbed species, (g) a gas and (s) a solid. Formulas show which atoms are joined, and no multiple bonds.", "caveat": "In rev-vdW-DF2's tests of this slab with Cl, CO and an adatom, a finer k-mesh than the energies' moved an energy of adsorption by up to 0.03 eV (1.5%), a wider cell (where the site was the same) by 0.02 eV (0.8%), and more held layers by 0.02 eV (0.9%), where the percentages are of those energies' mean size.", "series": ["Thermal ALD on Mo(110) with H2O2, in which the metal's precursor changes", "Thermal ALD on Mo(110) from MoO2(acac)2, in which the co-reactant changes", "Thermal ALD from MoO2(acac)2 and H2O2, in which the film or its face changes"], "conditions": "MoO2(acac)2 at 10 Pa for 2 s, then H2O2 at 100 Pa for 10 s, each followed by 5 s in vacuum.", "method": {"slab": "The slab was cut from the crystal at rev-vdW-DF2's lattice (a = 3.149 Å), and is 6.7 Å thick, with its lowest 50% of atoms held.", "dft": "Plane-wave PAW DFT in our DFT code. Each adsorbed fragment and each step was calculated alone on a slab about 11 to 14 Å wide. Learned potentials proposed poses and paths, and rev-vdW-DF2 gave the structures and the adsorbates' harmonic vibrations. r²SCAN+rVV10, optB88-vdW and RPBE are single points on those. optB88-vdW is close kin to rev-vdW-DF2, so their agreement shows little. RPBE has no dispersion, and can leave a molecule unbound on those structures, which acts as a false barrier to its landing, so its kinetics means little for bulky precursors.", "network": "The steps were listed by rule: the loss of each ligand, the scissions of small fragments, chosen transfers of H and of ligands, and the ways to volatile products. A step outside that list may be faster. A metal complex or silane that any of our cycles doses is taken only in the pose in which it lands, even where a step makes it on the face. Some have a form that is lower by 0.2 to about 2 eV, so such a step can be far too slow. A larger ligand breaks down only by the one or two routes that a rough search with the learned potential PET-MAD found easiest, and takes H in one order. That choice matters: for one Ru precursor, adding other cycles' carbon fragments cut the growth 7 to 600 times, and the precursor's own deposition thousands of times.", "rates": "Harmonic transition-state theory, on the adsorbates' own modes less a saddle's lowest, with those under 50 cm⁻¹ raised to that, and ideal gases with their full entropy. There's no tunnelling, and equivalent paths count once. Diffusion and a molecule's landing in its adsorbed state are assumed to have no barrier. An atom joins or leaves a solid, with no barrier, as a bare adatom. On a flat face a lone one usually lies well above the solid, so the last ligand may leave more easily at a real step or island. A metal atom can also do so with one of the face's O, as at a kink, and in a further run with one halogen. Either can give etching, which may or may not be real. Where DFT's layers of a compound film's own elements, or of Al or Zn, gather into islands, atoms also pass straight between those and the solids, which can speed etching as well as growth, though a step's values are a lone adatom's. Other atoms first have to leave theirs.", "simulation": "Our own mean-field rate equations, with 15 sites a nm² and nothing fitted to measurements, ran from the clean face for up to 100 cycles. Residues can go on building up for thousands, so even a growth that isn't marked as still changing may later fall, or stop. By-products never return, one with a metal, Si or B but no C or H leaves no faster than its vapour pressure in that functional allows (where it isn't also a reactant, and the calculated solids and 100 Pa of O2 can make it up; RPBE's is often many powers of ten above the others', and can give false etching), and the face keeps its structure. In a cycle, residues stay on top and block the face, and a solid that their chemical potentials favour is only noted. The precursor was also run by itself, on the steps that all its cycles on this face share, and once more with its metal's carbides, nitrides, oxides and phosphides free to grow and one atomic layer of the film within reach. Any carbon of its own can also become graphite, with no barrier, in a third such run, and in no other. In those three its own O, and its N except on a nitride, are crowded as its other fragments are. No other solid has a surface of its own, so the model can miss the growth of an oxide that ends a real window. The cycles ended sooner only where they repeated exactly, or were very slow to integrate. Any others are marked as still changing if their deposit varied by over 5% plus 0.005 atoms a nm² in the last 30, unless they swing. A swing's mean can depend on the time steps. Bare foreign adatoms that are under 1e-20 a site name no solid, unless the face also holds islands of them, or bare carbon chains.", "crowding": "A fragment's binding weakens as in DFT's layers of it, or of one with the same two or more atoms other than H, and steeply beyond the densest, which a small cell can make too sharp for a large ligand. Any other, and NH3, is raised by the layer's spreading pressure times its van der Waals footprint, and if it's volatile by at most its binding. Any attraction in DFT's layers is left out, unless single atoms gather into islands. A gas with a calculated vapour pressure counts as volatile above 1e-4 Pa, a sharp switch that can itself start or stop the growth. Only this cycle's own layers lend their curves, so another cycle on this face may crowd the same fragment differently. A molecule that may lie on top of the layer takes almost no room, so one that evaporates slowly can pile up past a layer. A metal complex's saddle is raised as its reactants are, and any other by the mean of its two sides. There are no hydrogen bonds between unlike species, so NH3 and H2O are hindered too much. In 5678 of our rev-vdW-DF2 calculations of a fragment or a saddle in a layer of another, made after this rule was chosen, the mean rise was 0.52 eV, and 0.80 eV by this rule, whose mean error was 0.50 eV (77% of the rises' mean size). 40% of those layers were of O, CO, Cl or F, and 75% on pure metals. A full layer can jam, since a step's products need their whole size in it, which can give a false lack of growth. Growth can be very sensitive to those sizes: making one residue 7% smaller cut one cycle's a hundredfold, and giving fragments that differ only in H their own sizes, in place of one, moved some onsets by over 200 K, in several functionals alike. The model also assumes that H crowds only H, that bare metal atoms crowd only each other, that a co-reactant's own O, N, halogen, Si, B, Al or Zn species crowd only each other (but for O beside a halide or oxide precursor), and that all the rest crowd each other. In DFT's layers those groups do crowd each other. The assumption stands in for a real layer's defects and for reactions on top of it, so the groups' amounts can add up to more than a real face holds. One further run has a single group. Where a layer was calculated in two cells, and its lone fragment binds more strongly in the wider one than in the narrower, that gain is left out, as is any smaller repulsion."}, "checks_against_measurements": ["This model missed our pass mark against published processes (70% of each outcome right, and temperatures within 50 K, better than guessing their median and 75% in order). So did an earlier version, whose cases guided its changes. It ran at its own doses, on flat faces, and is fitted to no case, but wasn't built blind to any. Growth counted, self-limited or not, at any temperature that the paper tried, unless one foreign solid stayed favoured. The figures are rev-vdW-DF2's. Its new cases are too few for a pass. Of 6 processes that grew the metal, it grew it in 3, but all of those are just old cases with one more dose. In 6 that grew an oxide or a nitride, it grew no metal, but nothing else either. For 7 precursors, its temperatures of decomposition were a mean 219 K from the published ones (42% of the absolute temperature; +162 K with its sign), or 120 K (23%; +40 K) if their carbon can become graphite, against 85 K for guessing their median. Many of the published ones are only upper bounds, and one is disputed. On the old cases, which are no test of the changes, it grew the metal in 19 of the 24 that did (RPBE in 4, and rev-vdW-DF2 in 2 if every adsorbate crowds every other), and wrongly in 3 of the 11 that didn't. It was off by 78 K (16%; +58 K) in 18 lowest reported temperatures of growth, against 47 K for guessing, and by 267 K (50%; +255 K) in 8 of decomposition, or 126 K (24%; +37 K) with graphite, against 86 K. Temperatures outside 50 to 650 °C count as those ends, and without graphite 9 of the 15 precursors didn't decompose below 650 °C. Most of the processes that grew the metal burn the ligands of Ru, Rh or Ir, and none confirms the model's growth from a chloride, or of a silicide or an aluminide.", "Every one was too far uphill in every method, so the methods' spread doesn't show this error. VASP repeated three of them in all but RPBE, and was a further 0.05 to 0.36 eV uphill (2% to 13% of the error). In rev-vdW-DF2, 93 differences between them of over 0.3 eV (5.1 on average) were 15% off, and 95% had the right sign. So rev-vdW-DF2 missed our pass mark (0.5 eV and 15%). For 3 that burn two precursors' ligands, the mean absolute error was 5.53 eV (8.9% of the mean size) in rev-vdW-DF2, 4.46 (7.1%) in r²SCAN+rVV10, 5.67 (9.1%) in optB88-vdW and 4.88 (7.8%) in RPBE. So rev-vdW-DF2 missed our pass mark (the same).", "Against 15 barriers of small molecules on Ru, Rh, Ir and NiAl, derived from measurements (three are those of functionals that match molecular beams, one of them RPBE), the mean absolute error was 0.41 eV (46% of the mean size) in rev-vdW-DF2, 0.50 (55%) in r²SCAN+rVV10, 0.35 (39%) in optB88-vdW and 0.16 (18%) in RPBE. On average rev-vdW-DF2 put the 7 from the gas 0.56 eV (77%) too low, the 5 splittings on the surface 0.29 eV (31%) too low and the 3 recombinations 0.28 eV (22%) too high. In rev-vdW-DF2, 29 differences between them of over 0.2 eV (0.87 on average) were 58% off, and 86% had the right sign. So rev-vdW-DF2 missed our pass mark (0.2 eV and 25%, with differences under 50% off and 85% right in sign). RPBE met it. Trends between faces are barely tested. No measured case had a halogen, a precursor or a large ligand, or was on Mo or a silicide.", "Against 9 binding energies of H, O and small molecules on Ru, Rh and Ir, derived from measurements, the mean absolute error was 0.33 eV (29% of the mean size) in rev-vdW-DF2, 0.49 (43%) in r²SCAN+rVV10, 0.33 (29%) in optB88-vdW and 0.29 (25%) in RPBE. In rev-vdW-DF2, all of them were too strong. RPBE's error is mostly that of NH₃ and two alkanes, which it binds too weakly or not at all. In rev-vdW-DF2, 7 differences between them of over 0.2 eV (0.61 on average) were 25% off, and 100% had the right sign. So rev-vdW-DF2 missed our pass mark (0.2 eV and 25%, with differences under 50% off and 85% right in sign). Trends between faces are barely tested. No measured case had a halogen, a precursor or a large ligand, or was on Mo or a compound."], "this_network": {"fragments": 99, "steps": {"with a saddle": 176, "with no saddle on their lowest proposed path": 1, "with an estimated top": 10, "dropped, since a fragment of theirs falls apart by itself": 4}, "layers": 11}, "how_steps_are_given": "Each functional's list is the reaction energy and the barrier (electronic, in eV), and log10 of the rate constant per second at 200, 300 and 400 °C. All are for the bare face, and count from reactants that lie apart, so crowding changes them. A rate is the constant times each reactant's coverage, and a landing's is for one site at its dose's pressure. The bonds and the prefactor are rev-vdW-DF2's, and the prefactor goes with the electronic barrier at 300 °C. The lists of fastest steps rank only scissions, chosen transfers and desorption, and not additions or most other reverse steps, which may be faster.", "cycle": {"simulation": "rev-vdW-DF2's at 400 °C", "outcome": "no growth of Mo, with solid MoO2 favoured", "route": "A closed route for one unit of film, which doesn't run at any useful rate. It's pieced together from the commonest steps in any of that simulation's cycles, with a preference for taking up a co-reactant and for ordinary by-products.", "net": {"reaction": "MoO2(acac)2(g) + 11 H2O2(g) → Mo(s) + 10 CO(g) + 18 H2O(g)", "electronic energy, and free energy at 200, 300 and 400 °C with each gas at 1 bar, in eV": {"rev-vdW-DF2": [-20.6, -33.06, -35.45, -37.8], "r²SCAN+rVV10": [-21.0, -33.46, -35.85, -38.2], "optB88-vdW": [-20.66, -33.13, -35.52, -37.86], "RPBE": [-23.49, -35.95, -38.34, -40.68]}, "agreement": "The functionals agree on the sign at 300 °C, where they differ by up to 2.89 eV, or 8% of its mean size.", "by_other_methods": {"about": "Enthalpy at 298 K, partly from measurement. The gases and the solid's free atoms are in each method, in Gaussians, with rev-vdW-DF2's vibrations. The atoms condense by their elements' measured enthalpies of sublimation (CRC Handbook, 2000), and a compound forms from its elements in rev-vdW-DF2. It has no spin–orbit coupling, whose lowering of a heavy atom would put deposition further downhill. No rate or simulation uses it. Against the tabulated enthalpies of 12 reductions of gaseous halides and oxides by H₂, the mean absolute error was 0.46 eV (20% of the mean size) in ωB97M-V, 0.55 (23%) in ωB97M(2) and 0.35 (15%) in CCSD(T). So ωB97M-V missed our pass mark (0.5 eV and 15%). On the 26 reactions by which the slabs' methods were checked, the mean absolute error was 0.72 eV (21% of the mean size) in ωB97M-V, 0.85 (25%) in ωB97M(2) and 0.32 (9.4%) in CCSD(T). On the 3 that burn ligands, the mean absolute error was 1.68 eV (2.7% of the mean size) in ωB97M-V, 1.68 (2.7%) in ωB97M(2) and 0.32 (2.1%) in CCSD(T) (on the 1 that gave a value). No scored case had Rh or Ir.", "enthalpy_at_25_°C_eV": {"CCSD(T)": -29.06, "ωB97M-V": -28.28, "ωB97M(2)": -27.96}}}, "doses": [{"dose": "MoO2(acac)2", "sum": "MoO2(acac)2(g) → Mo(s) + 4 C2* + 2 C* + 14 H* + 6 O*", "steps": [{"step": "MoO2(acac)2(g) → MoO2(acac)2*", "rev-vdW-DF2": [-6.0, 0.0, 3.7, 3.6, 3.6], "r²SCAN+rVV10": [-6.67, 0.0, 3.7, 3.6, 3.6], "optB88-vdW": [-5.95, 0.0, 3.7, 3.6, 3.6], "RPBE": [-2.74, 0.0, 3.7, 3.6, 3.6]}, {"step": "MoO2(acac)2* → MoO2(acac)* + acac*", "rev-vdW-DF2": [0.04, 12.0, 12.1, 12.2], "r²SCAN+rVV10": [-1.7, 0.09, 11.5, 11.7, 11.8], "optB88-vdW": [-1.32, 0.04, 12.1, 12.2, 12.3], "RPBE": [-0.49, 0.23, 10.1, 10.5, 10.8], "bonds_at_the_saddle": "Mo–O 2.63 Å", "log10_prefactor": 12.5}, {"step": "MoO2(acac)* → MoO(acac)* + O*", "rev-vdW-DF2": [-0.91, 0.22, 10.4, 10.9, 11.3], "r²SCAN+rVV10": [-0.95, 0.3, 9.6, 10.2, 10.7], "optB88-vdW": [-1.0, 0.12, 11.5, 11.8, 12.0], "RPBE": [-1.32, 0.0, 13.0, 13.1, 13.1], "bonds_at_the_saddle": "Mo–O 2.63 Å", "log10_prefactor": 12.9}, {"step": "MoO(acac)* → MoO* + acac*", "rev-vdW-DF2": [0.57, 0.98, 2.5, 4.3, 5.6], "r²SCAN+rVV10": [0.58, 1.04, 1.8, 3.7, 5.1], "optB88-vdW": [0.51, 0.91, 3.1, 4.8, 6.0], "RPBE": [0.62, 1.09, 1.2, 3.3, 4.7], "bonds_at_the_saddle": "Mo–O 2.86 Å", "log10_prefactor": 12.9}, {"step": "acac* → CH3C(O)CC(CH3)O* + H*", "times": "2", "rev-vdW-DF2": [-0.52, 0.48, 9.3, 10.0, 10.5], "r²SCAN+rVV10": [-0.54, 0.42, 10.0, 10.6, 11.0], "optB88-vdW": [-0.47, 0.6, 8.1, 9.0, 9.6], "RPBE": [-0.58, 0.58, 8.3, 9.2, 9.8], "bonds_at_the_saddle": "C–H 1.56 Å", "log10_prefactor": 14.3}, {"step": "CH3C(O)CC(CH3)O* → CH3CCC(CH3)O* + O*", "times": "2", "rev-vdW-DF2": [-1.7, 0.3, 9.8, 10.3, 10.7], "r²SCAN+rVV10": [-1.89, 0.22, 10.7, 11.1, 11.3], "optB88-vdW": [0.32, 9.7, 10.2, 10.6], "RPBE": [-1.64, 0.47, 8.0, 8.9, 9.4], "bonds_at_the_saddle": "C–O 1.88 Å", "log10_prefactor": 13.0}, {"step": "CH3CCC(CH3)O* → CH3CCCCH3* + O*", "times": "2", "rev-vdW-DF2": [-1.42, 0.23, 10.9, 11.2, 11.5], "r²SCAN+rVV10": [-1.5, 0.27, 10.5, 11.0, 11.3], "optB88-vdW": [-1.4, 0.22, 11.0, 11.3, 11.6], "RPBE": [-1.36, 0.24, 10.8, 11.2, 11.5], "bonds_at_the_saddle": "C–O 1.80 Å", "log10_prefactor": 13.3}, {"step": "CH3CCCCH3* → CH3CCCCH2* + H*", "times": "2", "rev-vdW-DF2": [-0.1, 0.6, 7.8, 8.7, 9.3], "r²SCAN+rVV10": [-0.15, 0.62, 7.5, 8.5, 9.1], "optB88-vdW": [-0.08, 0.67, 7.0, 8.0, 8.8], "RPBE": [-0.01, 0.68, 6.9, 8.0, 8.7], "bonds_at_the_saddle": "C–H 1.60 Å", "log10_prefactor": 13.9}, {"step": "CH3CCCCH2* → CH3CCCCH* + H*", "times": "2", "rev-vdW-DF2": [-0.72, 0.41, 9.8, 10.4, 10.7], "r²SCAN+rVV10": [-0.86, 0.34, 10.6, 11.0, 11.2], "optB88-vdW": [-0.63, 0.53, 8.5, 9.3, 9.8], "RPBE": [-0.56, 0.56, 8.2, 9.0, 9.6], "bonds_at_the_saddle": "C–H 1.46 Å", "log10_prefactor": 13.9}, {"step": "CH3CCCCH* → CH2CCCCH* + H*", "times": "2", "rev-vdW-DF2": [0.05, 0.62, 7.6, 8.5, 9.2], "r²SCAN+rVV10": [0.02, 0.64, 7.3, 8.3, 9.0], "optB88-vdW": [0.07, 0.69, 6.9, 7.9, 8.7], "RPBE": [0.15, 0.73, 6.5, 7.6, 8.4], "bonds_at_the_saddle": "C–H 1.58 Å", "log10_prefactor": 14.0}, {"step": "CH2CCCCH* → CHCCCCH* + H*", "times": "2", "rev-vdW-DF2": [-0.5, 0.52, 8.6, 9.3, 9.8], "r²SCAN+rVV10": [-0.64, 0.45, 9.3, 9.9, 10.3], "optB88-vdW": [-0.39, 0.67, 7.0, 8.0, 8.7], "RPBE": [-0.34, 0.69, 6.8, 7.8, 8.5], "bonds_at_the_saddle": "C–H 1.46 Å", "log10_prefactor": 13.8}, {"step": "CHCCCCH* → CHCCC* + CH*", "times": "2", "rev-vdW-DF2": [-0.7, 0.53, 8.0, 9.0, 9.6], "r²SCAN+rVV10": [-0.81, 0.53, 8.1, 9.0, 9.7], "optB88-vdW": [-0.76, 0.51, 8.2, 9.1, 9.7], "RPBE": [-0.75, 0.52, 8.1, 9.0, 9.7], "bonds_at_the_saddle": "C–C 1.97 Å", "log10_prefactor": 13.6}, {"step": "CHCCC* → CHC* + C2*", "times": "2", "rev-vdW-DF2": [-0.93, 0.56, 7.3, 8.3, 9.0], "r²SCAN+rVV10": [-1.02, 0.61, 6.8, 7.9, 8.7], "optB88-vdW": [-0.99, 0.56, 7.4, 8.4, 9.1], "RPBE": [-0.98, 0.57, 7.2, 8.2, 9.0], "bonds_at_the_saddle": "C–C 1.91 Å", "log10_prefactor": 13.3}, {"step": "CHC* → C2* + H*", "times": "2", "rev-vdW-DF2": [-0.15, 1.0, 3.8, 5.5, 6.6], "r²SCAN+rVV10": [-0.21, 1.02, 3.6, 5.3, 6.5], "optB88-vdW": [-0.14, 1.05, 3.3, 5.1, 6.3], "RPBE": [-0.1, 1.05, 3.3, 5.0, 6.3], "bonds_at_the_saddle": "C–H 1.39 Å", "log10_prefactor": 14.3}, {"step": "MoO* → Mo(s) + O*, as at a kink, with no saddle by assumption", "reaction_energy_eV": {"rev-vdW-DF2": -1.58, "r²SCAN+rVV10": -1.63, "optB88-vdW": -1.51, "RPBE": -1.52}}, {"step": "CH* → C* + H*", "times": "2", "rev-vdW-DF2": [-0.01, 1.11, 2.3, 4.2, 5.5], "r²SCAN+rVV10": [-0.03, 1.18, 1.5, 3.5, 4.9], "optB88-vdW": [0.04, 1.17, 1.6, 3.6, 5.0], "RPBE": [0.16, 1.24, 0.9, 3.0, 4.5], "bonds_at_the_saddle": "C–H 1.53 Å", "log10_prefactor": 13.9}]}, {"dose": "H2O2", "sum": "11 H2O2(g) + 4 C2* + 2 C* + 14 H* + 6 O* → 10 CO(g) + 18 H2O(g)", "steps": [{"step": "H2O2(g) → 2 OH*", "times": "11", "note": "No minimum was found for H2O2*, whose pieces stand for it.", "rev-vdW-DF2": [-6.26, 0.0, 5.1, 5.1, 5.1], "r²SCAN+rVV10": [-6.75, 0.0, 5.1, 5.1, 5.1], "optB88-vdW": [-6.33, 0.0, 5.1, 5.1, 5.1], "RPBE": [-5.25, 0.0, 5.1, 5.1, 5.1]}, {"step": "OH* → H* + O*", "times": "4", "rev-vdW-DF2": [-1.12, 0.65, 8.0, 8.9, 9.6], "r²SCAN+rVV10": [-1.17, 0.69, 7.6, 8.6, 9.3], "optB88-vdW": [-1.12, 0.7, 7.4, 8.5, 9.2], "RPBE": [-1.11, 0.64, 8.1, 9.0, 9.7], "bonds_at_the_saddle": "O–H 1.16 Å", "log10_prefactor": 14.6}, {"step": "C2* + O* → CCO*", "times": "4", "rev-vdW-DF2": [2.17, 2.7, -15.2, -10.2, -6.7], "r²SCAN+rVV10": [2.36, 2.87, -17.0, -11.7, -8.0], "optB88-vdW": [2.22, 2.74, -15.7, -10.6, -7.0], "RPBE": [1.98, 2.7, -15.2, -10.2, -6.7], "bonds_at_the_saddle": "C–O 1.58 Å", "log10_prefactor": 13.5}, {"step": "CCO* → CO* + C*", "times": "4", "rev-vdW-DF2": [-0.3, 0.84, 4.9, 6.4, 7.5], "r²SCAN+rVV10": [-0.37, 0.89, 4.4, 6.1, 7.2], "optB88-vdW": [-0.3, 0.79, 5.4, 6.9, 7.9], "RPBE": [-0.23, 0.64, 7.0, 8.2, 9.1], "bonds_at_the_saddle": "C–C 1.78 Å", "log10_prefactor": 13.9}, {"step": "OH* + H* → H2O*", "times": "18", "rev-vdW-DF2": [1.43, 1.81, -5.2, -1.9, 0.5], "r²SCAN+rVV10": [1.58, 1.95, -6.7, -3.1, -0.6], "optB88-vdW": [1.45, 1.86, -5.7, -2.3, 0.1], "RPBE": [1.17, 1.71, -4.2, -1.0, 1.2], "bonds_at_the_saddle": "O–H 1.19 Å", "log10_prefactor": 14.0}, {"step": "H2O* → H2O(g)", "times": "18", "rev-vdW-DF2": [0.68, 0.68, 8.4, 9.4, 10.2], "r²SCAN+rVV10": [0.79, 0.79, 7.2, 8.5, 9.3], "optB88-vdW": [0.69, 0.69, 8.3, 9.4, 10.1], "RPBE": [0.29, 0.29, 12.5, 12.9, 13.1], "log10_prefactor": 15.4}, {"step": "C* + O* → CO*", "times": "6", "rev-vdW-DF2": [1.73, 2.56, -13.8, -9.0, -5.7], "r²SCAN+rVV10": [1.88, 2.79, -16.1, -11.0, -7.4], "optB88-vdW": [1.71, 2.54, -13.5, -8.8, -5.5], "RPBE": [1.4, 2.42, -12.3, -7.8, -4.7], "bonds_at_the_saddle": "C–O 1.88 Å", "log10_prefactor": 13.5}, {"step": "CO* → CO(g)", "times": "10", "rev-vdW-DF2": [1.97, 1.97, -4.7, -1.1, 1.4], "r²SCAN+rVV10": [2.17, 2.17, -6.7, -2.8, -0.1], "optB88-vdW": [1.91, 1.91, -4.0, -0.5, 1.8], "RPBE": [1.45, 1.45, 0.9, 3.5, 5.3], "log10_prefactor": 16.2}]}]}, "competing_reactions": {"fastest_steps_of_each_reactant_and_ligand": {"MoO2(acac)2*": [{"step": "MoO2(acac)2* → MoO2(acac)* + acac*", "values": "as above"}, {"step": "MoO2(acac)2* → MoO(acac)2* + O*", "rev-vdW-DF2": [10.6, 10.9, 11.2], "r²SCAN+rVV10": [-1.76, 0.24, 10.1, 10.5, 10.8], "optB88-vdW": [-1.47, 0.2, 10.5, 10.8, 11.1], "RPBE": [-0.64, 0.46, 7.7, 8.5, 9.1], "bonds_at_the_saddle": "Mo–O 2.32 Å", "log10_prefactor": 12.6}, {"step": "MoO2(acac)2* → MoO2(CH3C(O)CC(CH3)O)(acac)* + H*", "rev-vdW-DF2": [7.8, 8.7, 9.3], "r²SCAN+rVV10": [-1.36, 0.68, 6.9, 7.9, 8.6], "optB88-vdW": [-0.97, 0.68, 6.9, 7.9, 8.7], "RPBE": [0.07, 0.7, 6.6, 7.7, 8.5], "bonds_at_the_saddle": "C–H 1.57 Å", "log10_prefactor": 13.9}, {"step": "MoO2(acac)2* → MoO2(acac)2(g)", "rev-vdW-DF2": [6.0, 6.0, -42.7, -31.5, -23.7], "r²SCAN+rVV10": [6.67, 6.67, -49.8, -37.4, -28.7], "optB88-vdW": [5.95, 5.95, -42.2, -31.1, -23.3], "RPBE": [2.74, 2.74, -8.0, -2.9, 0.7], "log10_prefactor": 21.3}], "acac*": [{"step": "acac* → CH3CCHC(CH3)O* + O*", "rev-vdW-DF2": [-1.75, 0.35, 10.2, 10.7, 11.1], "r²SCAN+rVV10": [-1.87, 0.32, 10.5, 11.0, 11.3], "optB88-vdW": [-1.69, 0.42, 9.4, 10.1, 10.6], "RPBE": [0.46, 9.0, 9.7, 10.2], "bonds_at_the_saddle": "C–O 1.85 Å", "log10_prefactor": 13.8}, {"step": "acac* → CH3C(O)CC(CH3)O* + H*", "values": "as above"}, {"step": "acac* → CH3C(CH)O* + CH3CO*", "rev-vdW-DF2": [-0.4, 0.47, 8.3, 9.2, 9.8], "r²SCAN+rVV10": [-0.48, 0.45, 8.5, 9.3, 9.8], "optB88-vdW": [-0.31, 0.49, 8.1, 9.0, 9.6], "RPBE": [-0.47, 0.41, 8.9, 9.7, 10.2], "bonds_at_the_saddle": "C–C 1.96 Å", "log10_prefactor": 13.3}]}, "the_precursor_alone": {"about": "One dose and purge of the precursor on the clean face at 400 °C, in rev-vdW-DF2's simulation.", "gases_given_off_less_taken_up_per_nm2": {"H2(g)": 6.5, "MoO2(acac)2(g)": -0.93, "CO(g)": 0.32}, "left_on_each_nm2": {"O*": 5.2, "C2*": 4.1, "C*": 0.69}, "one_of_its_routes": "MoO2(acac)2(g) → Mo(s) + 7 H2(g) + 5 C2* + 6 O*", "steps": [{"step": "MoO2(acac)2(g) → MoO2(acac)2*", "values": "as above"}, {"step": "MoO2(acac)2* → MoO2(acac)* + acac*", "values": "as above"}, {"step": "MoO2(acac)* → MoO(acac)* + O*", "values": "as above"}, {"step": "MoO(acac)* → MoO* + acac*", "values": "as above"}, {"step": "acac* → CH3C(O)CC(CH3)O* + H*", "times": "2", "values": "as above"}, {"step": "CH3C(O)CC(CH3)O* → CH3CCC(CH3)O* + O*", "times": "2", "values": "as above"}, {"step": "CH3CCC(CH3)O* → CH3CCCCH3* + O*", "times": "2", "values": "as above"}, {"step": "CH3CCCCH3* → CH3CCCCH2* + H*", "times": "2", "values": "as above"}, {"step": "CH3CCCCH2* → CH3CCCCH* + H*", "times": "2", "values": "as above"}, {"step": "CH3CCCCH* → CH2CCCCH* + H*", "times": "2", "values": "as above"}, {"step": "CH2CCCCH* → CHCCCCH* + H*", "times": "2", "values": "as above"}, {"step": "CHCCCCH* → CHCCC* + CH*", "times": "2", "values": "as above"}, {"step": "CHCCC* → CHC* + C2*", "times": "2", "values": "as above"}, {"step": "CHC* → C2* + H*", "times": "2", "values": "as above"}, {"step": "MoO* → Mo(s) + O*, as at a kink, with no saddle by assumption", "values": "as above"}, {"step": "CH* → C* + H*", "times": "2", "values": "as above"}, {"step": "2 C* → C2*", "rev-vdW-DF2": [-0.13, 1.65, -4.3, -1.3, 0.9], "r²SCAN+rVV10": [-0.1, 1.72, -5.0, -1.9, 0.4], "optB88-vdW": [-0.21, -3.5, -0.6, 1.4], "RPBE": [-0.35, 1.39, -1.5, 1.1, 2.8], "bonds_at_the_saddle": "C–C 2.06 Å", "log10_prefactor": 13.2}, {"step": "2 H* → H2*, with no saddle by assumption", "times": "7", "note": "Many starts of H2* fell apart as they relaxed on the learned potential PET-MAD, so the simulation lets it split and rejoin with no saddle, beside any path that has one. DFT didn't test that.", "reaction_energy_eV": {"rev-vdW-DF2": 1.01, "r²SCAN+rVV10": 1.13, "optB88-vdW": 0.99, "RPBE": 0.95}}, {"step": "H2* → H2(g)", "times": "7", "rev-vdW-DF2": [0.4, 0.4, 10.5, 11.1, 11.6], "r²SCAN+rVV10": [0.49, 0.49, 9.5, 10.3, 10.9], "optB88-vdW": [0.35, 0.35, 11.0, 11.6, 11.9], "RPBE": [0.21, 0.21, 12.6, 12.8, 13.0], "log10_prefactor": 14.7}]}, "by_thermodynamics": {"about": "Each reactant's most favourable overall reaction by itself or with the film, whatever its rate, among the calculated solids and this network's gases, by rev-vdW-DF2's free energy at 300 °C.", "MoO2(acac)2": {"reaction": "22 Mo(s) + MoO2(acac)2(g) → 10 Mo2C(s) + 3 MoO2(s) + 7 H2(g)", "electronic energy, and free energy at 200, 300 and 400 °C with each gas at 1 bar, in eV": {"rev-vdW-DF2": [-9.83, -14.19, -14.71, -15.26], "r²SCAN+rVV10": [-9.15, -13.51, -14.02, -14.58], "optB88-vdW": [-9.86, -14.22, -14.74, -15.29], "RPBE": [-4.79, -9.15, -9.66, -10.22]}, "agreement": "The functionals agree on the sign at 300 °C, where they differ by up to 5.08 eV, or 38% of its mean size."}, "H2O2": {"reaction": "Mo(s) + H2O2(g) → MoO2(s) + H2(g)", "electronic energy, and free energy at 200, 300 and 400 °C with each gas at 1 bar, in eV": {"rev-vdW-DF2": [-4.86, -4.71, -4.64, -4.57], "r²SCAN+rVV10": [-5.14, -4.99, -4.92, -4.85], "optB88-vdW": [-5.19, -5.03, -4.96, -4.9], "RPBE": [-3.96, -3.8, -3.73, -3.66]}, "agreement": "The functionals agree on the sign at 300 °C, where they differ by up to 1.23 eV, or 27% of its mean size."}}, "decomposition_in_the_gas": {"method": "Single points in Gaussian bases in our DFT code, on PBE0-D3(BJ) structures, for the single steps that a search with the learned potential OrbMol-v2 found likeliest. Saddles have transition-state theory's rates, and bonds that break without one a ceiling, from rejoining at every collision. The rates are for 10 Pa of the vapour in 100 Pa of N2, and are forward ones alone, so less is lost where the products rejoin. Surfaces, chains and routes of several steps aren't counted, and can be far faster. Against 5 measured rates of silanes' and aluminium alkyls' eliminations at high pressure, the rates were off by a mean factor of 18.1 in ωB97M-V, 19.8 in PBE0-D3(BJ) and 86.0 in r²SCAN-D4. As free-energy barriers, in ωB97M-V, 8 differences between them of over 0.2 eV (0.68 on average) were 29% off, and 100% had the right sign. So ωB97M-V missed our pass mark (tenfold, with differences under 50% off and 85% right in sign). No transition metal's rate was checked, nor the slowing at low pressure. These rates aren't in the simulation.", "MoO2(acac)2": {"fastest_at_400_°C": "MoO2(acac)2 → MoO2(CH3C(O)CHC(CH2)O) + Hacac", "log10 of the calculated channels' forward rate per second at 200, 300 and 400 °C": {"ωB97M-V": [-7.6, -4.1, -1.4], "PBE0-D3(BJ)": [-6.2, -2.9, -0.6], "r²SCAN-D4": [-5.9, -2.7, -0.4], "ωB97M(2)": [-8.1, -4.5, -2.0], "CCSD(T)": [-8.0, -4.4, -1.9]}}, "H2O2": {"fastest_at_400_°C": "H2O2 → 2 OH", "doubts": ["The total lacks H2O2 → H2 + O2, which has no rate but may be faster."], "log10 of a ceiling on the calculated channels' forward rate per second at 200, 300 and 400 °C": {"ωB97M-V": [-11.9, -8.1, -5.5], "PBE0-D3(BJ)": [-11.1, -7.5, -4.9], "r²SCAN-D4": [-10.5, -7.0, -4.5], "ωB97M(2)": [-12.1, -8.3, -5.6], "CCSD(T)": [-11.5, -7.8, -5.2]}}}}, "simulated_growth": {"about": "Simulated every 25 °C. Growth is the metal's atoms a nm² in the last cycle, and counts from 0.15. It's unlimited, as in chemical vapour deposition, if it's over 30 or if a dose of the precursor by itself still deposits over a quarter as much after 200 to 1,900 s of it, on the shared steps, which lack any traps or routes that this cycle's add. That deposit may then still be changing, by tenfold or more. What one reactant deposits otherwise is named at about that share, and etching is a net loss of the metal. Such rates assume an endless supply of gas. Self-limited growth needn't be saturated, since the cycle may clear the residues that stop a reactant by itself. A window is where growth is self-limited, the metal's share of the deposit is within 9 at.% of the film's, the precursor doesn't go on depositing with its residues, and no foreign solid is named. One is named only if it's favoured at the end of every dose (in unlimited growth, of the precursor's), among the elements and the incomplete set of compounds, nearly all binary, that were calculated. The face also has to hold over one atom a nm² of each of its foreign elements, even if only in whole ligands, so a solid may be favoured within a window too. Of several, the one that gains most for each of its atoms is named, though another may be more stable. All four functionals put every checked deposition from a halide, a carbonyl or RuO4 too far uphill, by about half of its enthalpy's mean size, so a lack of growth, or etching, may be false even where they agree.", "doubt": "The precursor's carbon has no sink in the model's main runs, so any that stays shuts the face, and limits the growth by assumption. A lack of deposition by the precursor alone, or a window's upper end, is therefore no sign that it's stable. In the other limit, if its carbon can also become graphite with no barrier, which may be too easy, the precursor alone first goes on depositing at 625 °C in rev-vdW-DF2. Only bare C atoms and chains become graphite, so any other fragments can jam the face, and delay that by over 100 K. Near or below the simulated amounts of O*, DFT's layers rebuild the face or react, so their saturation is unsure, and a real face may go on reacting.", "rev-vdW-DF2": {"outcomes": {"50 to 100 °C": "no growth of Mo, with solid C favoured", "125 to 650 °C": "no growth of Mo, with solid MoO2 favoured"}, "°C": [100, 150, 200, 250, 300, 350, 400], "Mo in a cycle": [0, 0, 0, 0, 0, 0, 0], "Mo from the precursor alone, with no sink for its carbon": [0, 0, 0, 0, 0, 0, 0], "Mo from the precursor alone, if its residues can form solids, and its carbon graphite, with no barrier": [0, 0, 0.011, 0, 0, 0, 0], "C left in broken ligands by its first dose": [5.0, 6.1, 9.4, 9.3, 9.2, 9.0, 9.0], "at_400_°C_where_the_cycles_give_no_growth": {"left_on_each_nm2": {"O*": 15}}}, "r²SCAN+rVV10": {"outcomes": {"50 to 125 °C": "no growth of Mo, with solid C favoured", "150 to 650 °C": "no growth of Mo, with solid MoO2 favoured"}, "°C": [100, 150, 200, 250, 300, 350, 400], "Mo in a cycle": [0, 0, 0, 0, 0, 0, 0], "Mo from the precursor alone, with no sink for its carbon": [0, 0, 0, 0, 0, 0, 0], "Mo from the precursor alone, if its residues can form solids, and its carbon graphite, with no barrier": [0, 0.014, 0.014, 0, 0, 0, 0], "C left in broken ligands by its first dose": [5.1, 5.8, 9.4, 9.3, 9.3, 9.1, 9.0], "at_400_°C_where_the_cycles_give_no_growth": {"left_on_each_nm2": {"O*": 15}}}, "optB88-vdW": {"outcomes": {"50 °C": "no growth of Mo, with solid C favoured", "75 to 650 °C": "no growth of Mo, with solid MoO2 favoured"}, "°C": [100, 150, 200, 250, 300, 350, 400], "Mo in a cycle": [0, 0, 0, 0, 0, 0, 0], "Mo from the precursor alone, with no sink for its carbon": [0, 0, 0, 0, 0, 0, 0], "Mo from the precursor alone, if its residues can form solids, and its carbon graphite, with no barrier": [0, 0.0066, 0, 0, 0, 0], "C left in broken ligands by its first dose": [5.7, 9.7, 9.6, 9.3, 9.1, 8.8, 8.9], "at_400_°C_where_the_cycles_give_no_growth": {"left_on_each_nm2": {"O*": 16}}}, "RPBE": {"outcomes": {"50 to 150 °C": "no growth of Mo, with solid C favoured", "175 to 650 °C": "no growth of Mo, with solid Mo4O11 favoured"}, "°C": [100, 150, 200, 250, 300, 350, 400], "Mo in a cycle": [0, 0, 0, 0, 0, 0, 0], "Mo from the precursor alone, with no sink for its carbon": [0, 0, 0, 0, 0, 0, 0], "Mo from the precursor alone, if its residues can form solids, and its carbon graphite, with no barrier": [0, 0, 0, 0, 0, 0, 0], "C left in broken ligands by its first dose": [5.4, 7.1, 6.7, 5.6, 4.7, 4.5, 4.4], "at_400_°C_where_the_cycles_give_no_growth": {"left_on_each_nm2": {"O*": 14}}}, "rev-vdW-DF2, if every adsorbate crowds every other": {"50 to 100 °C": "no growth of Mo, with solid MoO2 favoured", "125 to 250 °C": "no growth of Mo, with solid C favoured", "275 to 650 °C": "no growth of Mo, with solid MoO2 favoured"}}, "one_simulated_cycle": {"about": "Cycle 3 of rev-vdW-DF2's simulation at 400 °C, on each nm². Only the largest amounts are given.", "doses": [{"dose": "MoO2(acac)2", "gases_given_off_less_taken_up": {"O2(g)": 0.025}, "left_after_its_purge": {"O*": 15}}, {"dose": "H2O2", "gases_given_off_less_taken_up": {"H2O2(g)": -380, "O2(g)": 360, "H2(g)": 330, "H2O(g)": 55}, "left_after_its_purge": {"O*": 15}}]}, "simulated_window_up_to_400_°C": {"rev-vdW-DF2": "none", "r²SCAN+rVV10": "none", "optB88-vdW": "none", "RPBE": "none", "agreement": "No functional has one.", "rev-vdW-DF2, if every adsorbate crowds every other": "none"}}